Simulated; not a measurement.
{"formula": "PbTe", "space_group": "Fm-3m", "property": "surface energy and band edges", "of": {"face": "(1 1 1)", "termination": "half a plane of Te, with Pb at 1.87 Å beneath it as cut"}, "method": {"name": "r²SCAN+rVV10 on a slab, with HSE06 for the band edges that are marked so", "program": "dft", "known_error": "In our tests on ten faces, ionisation energies were on average 0.4 eV off in HSE06 and 0.8 in r²SCAN, and up to 1.1 and 1.7 too low (MgO), and seven faces' affinities 0.3 and 0.4 eV off on average, and up to 0.9 and 1.2; the surface energy is untested."}, "notes": ["The cut leaves half of one plane on each side, and a face that ends in a whole plane can have very different values. The measurements needn't be of this ending.", "The cut breaks 16.4 Pb–Te (3.25 Å) bonds per nm², for the two new faces together.", "The slab is bare and stoichiometric. A learned potential (PET-OMat) chose its cut and starting positions, from which r²SCAN+rVV10 relaxed it, with its middle held. A reconstruction may have been missed.", "The remaining notes are on the crystal's structure and ground state.", "The ground state's two gaps alone don't show whether spin–orbit coupling has inverted the bands.", "Without spin–orbit coupling, the gap in r²SCAN+rVV10 of a compound of Pb, Bi or Po can be far wider than the real one, as it is in PbTe and Bi₂Te₃.", "With spin–orbit coupling a gap in r²SCAN+rVV10 is usually too narrow, unless the bands are inverted, so it needn't be nearer the real one than the gap without."], "caution": "Some of these results are doubtful; see the notes after them.", "values": {"surface_energy_J_per_m2": 0.6, "ionisation_energy_eV": 5.2, "electron_affinity_eV": 4.19, "ionisation_energy_hse06_eV": 5.3, "electron_affinity_hse06_eV": 4.15, "gap_at_face_eV": 1.02, "tensile_surface_stress_averaged_over_directions_N_per_m": 0.3, "outer_atoms_move_out_from_slab_middle_A": {"Te": 0.02}}, "measured": ["The measured electron affinity is 4.6 ± 0.3 eV, by photoemission (Spicer and Lapeyre, Physical Review, 1965).", "A measured value depends on the face, and on how clean and flat the surface was.", "Measured on TePb (Fm-3m): electron affinity 4.6 eV (photoemission).", "Measured on PbTe (cubic, Fm-3m): electron affinity 4.6 eV (298 K).", "Measured on PbTe (Fm-3m): electron affinity 4.6 eV.", "Measured on PbTe (Fm-3m): ionisation energy 5 eV (photoemission threshold).", "Measured on PbTe (Fm-3m): ionisation energy 5 eV (sum of gap and electron affinity)."], "structure": {"cell": {"a": 6.49}, "sites": [["Pb", "4a", 0, 0, 0], ["Te", "4b", 0.5, 0.5, 0.5]], "relaxed_in": "r²SCAN+rVV10", "starting_structure": "a calculated one from the Materials Project", "slab": {"atoms": 24, "thickness_A": 22.5, "surface_cell": {"a": 4.59, "b": 7.95, "gamma": 90.0}}}, "ground_state": {"method": "r²SCAN+rVV10", "program": "dft", "energy_above_hull_meV_per_atom": 0, "magnetic_order": "none"}, "notes_on_the_results": {"notes": ["The values leave out spin–orbit coupling, which takes the crystal's gap from 1.02 to 0.09 eV, and can move both band edges. If it inverts the bands, the real face may have states that cross the gap.", "Another cut of this face gives 0.48 J/m².", "The remaining notes are on the crystal's structure and ground state.", "The crystal's relaxation began in space group Pnma with 8 atoms in the primitive cell, and ended within 0.03 Å of the higher symmetry of space group Fm-3m."]}, "run_times": {"this_property": ["The learned potential PET-OMat, first guess at the structure, which DFT may not use (2 atoms): 10 s on 4 vCPUs (Intel Xeon).", "The learned potential PET-OMat, screening and relaxations of candidate slabs, 3 runs (at most 128 atoms): from 21 s (1 face) to 39 s (8 faces) on 16 vCPUs, summing to 88 s.", "r²SCAN+rVV10 relaxation in a fixed cell, 2 runs (16 k-points, cell with vacuum): 51 s (10 atoms, 4 steps) and 84 s (14 atoms, 3 steps) on 4 vCPUs (AMD EPYC).", "r²SCAN+rVV10 relaxation in a fixed cell, 8 runs (cell with vacuum): from 52 s (16 atoms, 12 k-points, 4 steps) to 7.6 min (60 atoms, 6 k-points, 4 steps) on 16 vCPUs (AMD EPYC), summing to 24 min.", "r²SCAN+rVV10 single point, 12 runs: from 4 s (2 atoms, 200 k-points) to 90 s (22 atoms, 4 k-points, cell with vacuum) on 4 vCPUs, summing to 6.2 min.", "r²SCAN+rVV10 single point, 7 runs (cell with vacuum): from 28 s (24 atoms, 15 k-points) to 3.8 min (60 atoms, 8 k-points) on 16 vCPUs (AMD EPYC), summing to 9.3 min.", "r²SCAN+rVV10 single point with band energies, 5 runs (cell with vacuum): from 17 s (14 atoms, 25 k-points, bands at 17 k-points) to 6.8 min (60 atoms, 8 k-points, bands at 14 k-points) on 16 vCPUs (AMD EPYC), summing to 10 min.", "r²SCAN+rVV10 single point with band energies, 2 runs (2 atoms, bands at 1 k-point): 4 s (6×6×6 k-mesh) and 4 s (5×5×5 k-mesh) on 4 vCPUs (Intel Xeon).", "HSE06 single point with band energies (2 atoms, 6×6×6 k-mesh, bands at 1 k-point): 6 s on 16 vCPUs (AMD EPYC).", "HSE06 single point, 4 runs (cell with vacuum): from 32 s (10 atoms, 9 k-points) to 5.9 min (22 atoms, 4 k-points) on 16 vCPUs (AMD EPYC), summing to 13 min.", "HSE06 single point (44 atoms, 2 k-points, cell with vacuum): 11 min on 32 vCPUs (AMD EPYC).", "Together these used 22 vCPU-hours.", "These runs were for 5 cuts of its faces together."]}}